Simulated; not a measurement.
{"formula": "Tl6Se2S", "space_group": "C2/m", "property": "refractive index and optical absorption", "method": {"name": "r²SCAN+rVV10 by independent particles, moved to HSE06's gap, without excitons, local fields, phonons or spin–orbit coupling", "program": "dft", "known_error": "In our tests on 54 crystals with direct gaps over 1.2 eV, it missed the refractive index measured below the gap by 3% on average, while Abbe numbers were about a quarter too high, and absorption near the edge was often only half the measured."}, "notes": ["Local fields would lower the index and the absorption most for light polarised perpendicular to its layers. In our tests on four layered semiconductors, that index less the one within the layers was 0.2 to 0.6 too high, so a large birefringence may be half the real one, and a small one many times too small or of the wrong sign. If p, d or f levels of Tl form a band edge, spin–orbit coupling mixes them, which can brighten a weak or forbidden transition, though not one that parity forbids, and can shrink the spread between polarisations.", "Coordinates of k are in the reciprocal axes of the conventional cell.", "The remaining notes are on the crystal's structure and ground state.", "Without spin–orbit coupling, a narrow gap in r²SCAN+rVV10 of a compound of Sb, Te, Hg or Tl can be too wide as well as too narrow.", "With spin–orbit coupling a gap in r²SCAN+rVV10 is usually too narrow, so it needn't be nearer the real one than the gap without."], "caution": "Some of these results are doubtful; see the notes after them.", "values": {"refractive_index_at_long_wavelengths": 3.61, "electronic_permittivity": 13.0, "refractive_index_at_589_nm": 4.76, "refractive_index_at_589_nm_by_polarisation": {"at 4° from c": 4.53, "nearly perpendicular to the bc plane": 4.83, "along b": 4.91}, "birefringence_at_long_wavelengths": 0.154, "birefringence_at_589_nm": 0.375, "abbe_number": null, "onset_of_direct_absorption_at_1_per_μm_eV": 1.32, "onset_above_band_gap_eV": 0.6, "onset_of_direct_absorption_at_10_per_μm_eV": 1.63, "direct_absorption_at_589_nm_per_μm": 27, "efficiency_of_an_ideal_solar_cell_0.5_μm_thick_by_direct_absorption_percent": 15.4}, "structure": {"cell": {"a": 13.299, "b": 4.384, "c": 9.448, "beta": 99.51}, "sites": [["Tl", "4i", 0.0498, 0, 0.3056], ["Tl", "4i", 0.3569, 0, 0.3978], ["Tl", "4i", 0.3534, 0, 0.0214], ["Se", "4i", 0.2909, 0, 0.6996], ["S", "2a", 0, 0, 0]], "relaxed_in": "r²SCAN+rVV10", "starting_structure": "a calculated one from the Alexandria database"}, "ground_state": {"method": "r²SCAN+rVV10", "program": "dft", "energy_above_hull_meV_per_atom": 3, "magnetic_order": "none"}, "notes_on_the_results": {"notes": ["Every transition is moved up by 0.17 eV, which makes the least direct gap 1.04 eV, as in HSE06. The band gap in HSE06 is 0.72 eV, and without phonons nothing is absorbed between the two.", "The transition across r²SCAN+rVV10's least direct gap, at a point near k = (0.06, 0, −0.12), is weak: its Kane energy 2|p|²/m is 0.28 eV, as a mean over polarisations. The first transition at that point whose mean Kane energy is 1 eV or more lies 0.31 eV higher.", "Some polarisation reaches 1 per μm at 1.30 eV, and at 1.46 eV all of them do, a spread of 0.16 eV. The first polarisation lies perpendicular to the bc plane and the last along b, 90° apart.", "Up to 8 eV, the mean ε₂, smoothed by 0.1 eV, has a peak of 20 at 3.2 eV.", "Light of 589 nm lies above the direct gap, so the index there is the real part of a complex one, which we haven't tested and which can change fast with the wavelength. The mean index doesn't rise from 656 nm to 486, where it is 4.42 and 4.08, so it has no Abbe number.", "Sunlight (AM1.5G) offers 59.5 mA/cm² above the band gap of 0.72 eV, of which a film 500 nm thick on a mirror, with no reflection at its front, absorbs 38.5 by direct transitions. With only the radiative loss of a perfect absorber with that gap, a film's efficiency would be 15.4%. With so indirect a gap a real film also absorbs with a phonon's help, as silicon does, and could be far more efficient.", "Spin–orbit coupling, which is left out, narrows the least direct gap by 0.18 eV, and may move the onsets by as much.", "The onsets share the error of HSE06's gap. In our tests on 27 semiconductors to which it gave under 1 eV, HSE06 missed the measured gap by 0.2 eV on average."]}, "run_times": {"this_property": ["HSE06 single point with band energies (9 atoms, 60 k-points, bands at 6 k-points): 21 s on 16 vCPUs (AMD EPYC).", "r²SCAN+rVV10 single point with independent-particle optics (9 atoms, 120 k-points, 60-point k-mesh for the optics, 106 bands, k·p interpolation between the k-points): 76 s on 4 vCPUs (Intel Xeon).", "r²SCAN+rVV10 single point with independent-particle optics (9 atoms, 120 k-points, 1 k-point for the optics, 15 empty bands): 47 s on 4 vCPUs (Intel Xeon).", "Together these used 14 vCPU-minutes."]}}